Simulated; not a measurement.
{"formula": "Pd8CuBi2", "space_group": "C2/m", "property": "electric field gradients and quadrupole couplings", "method": {"name": "r²SCAN", "program": "our DFT code", "known_error": "In our tests on 74 crystals, 83 quadrupole couplings of various elements lay typically 10% from the measured ones, and within 25% four times in five, though small ones can be far off."}, "notes": ["The gradients are for atoms at rest. Vzz is the tensor's principal value of largest size. A coupling is the size of eQVzz/h, for the isotope's tabulated quadrupole moment Q (Stone, IAEA, INDC(NDS)-0833, 2021, and for Bi arXiv:2503.19488). A site's number counts its element's sites in the structure's order. The gradients are calculated with harder PAW data than usual, which can change the gradients at elements other than Bi by about a tenth.", "Spin–orbit coupling is left out, which can move the gradients at and beside Bi. In our tests it moved some heavy elements' by next to nothing, and Bi's in Bi₂Se₃ by over half."], "caution": "Some of these results are doubtful; see the notes after them.", "structure": {"cell": {"a": 14.572, "b": 4.183, "c": 5.988, "beta": 100.26}, "sites": [["Pd", "4i", 0.0868, 0, 0.4434], ["Pd", "4i", 0.1705, 0, 0.9041], ["Pd", "4i", 0.2796, 0, 0.3596], ["Pd", "4i", 0.4599, 0, 0.2642], ["Cu", "2a", 0, 0, 0], ["Bi", "4i", 0.3556, 0, 0.8109]], "relaxed_in": "r²SCAN", "starting_structure": "a calculated one from the Alexandria database"}, "values": {"sites": {"Pd1": {"Vzz_1e21_V_per_m2": -4.91, "asymmetry": 0.26, "isotope": "105Pd", "quadrupole_coupling_size_MHz": 78.4, "highest_NQR_line_MHz": 23.2}, "Pd2": {"Vzz_1e21_V_per_m2": -4.22, "asymmetry": 0.9, "isotope": "105Pd", "quadrupole_coupling_size_MHz": 67.3, "highest_NQR_line_MHz": 18.1}, "Pd3": {"Vzz_1e21_V_per_m2": 3.42, "asymmetry": 0.35, "isotope": "105Pd", "quadrupole_coupling_size_MHz": 54.5, "highest_NQR_line_MHz": 16.0}, "Pd4": {"Vzz_1e21_V_per_m2": -4.02, "asymmetry": 0.32, "isotope": "105Pd", "quadrupole_coupling_size_MHz": 64.1, "highest_NQR_line_MHz": 18.8}, "Cu": {"Vzz_1e21_V_per_m2": -3.26, "asymmetry": 0.03, "isotope": "63Cu", "quadrupole_coupling_size_MHz": 17.3, "highest_NQR_line_MHz": 8.67}, "Bi": {"Vzz_1e21_V_per_m2": -9.5, "asymmetry": 0.94, "Vzz_axis": "at 35° to its shortest bond (to Pd)", "isotope": "209Bi", "quadrupole_coupling_size_MHz": 96.9, "highest_NQR_line_MHz": 14.9}}}, "ground_state": {"method": "r²SCAN", "program": "our DFT code", "energy_above_hull_meV_per_atom": 33, "magnetic_order": "none"}, "notes_on_the_results": {"notes": ["By Löwdin's projections, Bi's p orbital along the axis of Vzz holds 1.05 electrons, and the two across it 1.04 each on average. These counts move charge from anions to cations, so they compare only between sites with like neighbours, and to about 0.03 electron. In our tests an imbalance of under 0.2 electron followed the gradient poorly.", "The gradient at Pd1, Pd2, Pd3 and Pd4 is what is left of large parts that cancel. In our repeats of gradients over 0.3 × 10²¹ V/m² that passed our other checks, our DFT code's and VASP's sizes differed by over a quarter at 3 of 36 sites of Pd and 12 of 55 of Pt.", "At Pd1, Pd2, Pd3, Pd4 and Cu, a coarser mesh of k-points may change the gradient by up to a quarter, or by 0.04 × 10²¹ V/m² where it is small.", "Where the asymmetry is near 1, Vzz's sign and axis say little."]}, "run_times": {"this_property": ["Our DFT code, r²SCAN single point with electric field gradients, 2 runs (11 atoms, 800 eV cutoff): 68 s (540 k-points) and 71 s (1,200 k-points) on 16 vCPUs.", "Our DFT code, r²SCAN single point (11 atoms, 540 k-points): 31 s on 16 vCPUs (Intel Xeon).", "Together these used 45 vCPU-minutes."]}}